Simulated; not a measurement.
{"formula": "In3O3(PO4)", "space_group": "R3m", "property": "orbital make-up of the electronic states", "method": {"name": "r²SCAN, with Löwdin's projections of the states", "program": "our DFT code", "known_error": "In our tests on 61 crystals, our DFT code and VASP agreed within 0.05 eV on a centre and 1 point on a share nine times in ten, but another choice of orbitals often changes a share by 10 to 60% of itself, and typically moves a centre by 0.1 eV, or by 0.3 for an early metal's d and 0.7 for a metal's p."}, "notes": ["Our DFT code projects the states on free atoms' orbitals, made orthogonal by Löwdin's method, and our own script averages over energy, so counts and shares are approximate.", "A shell's centre is the mean energy of the middle 80% of its filled states, over all its element's atoms, and its marks are the means around their 10% and 90% points. Its count includes its share of the bonds, so a formally empty shell has one too.", "What a shell has below the lowest energy that is counted, as in the 2s bands of N, O and F, is left out, so its count can be short.", "Energies are from the valence-band top, and states are counted down to −12 eV, or −17 for In 5s. A shell may have gaps between its marks, so its centre is a mean and needn't be a level. Weight in a distant band can pull a mark far out, and the centre too.", "The shares of the highest filled and the lowest empty state are means over any states that are degenerate with them. Those within 0.3 eV can differ, since a flatter band nearby can outweigh that state.", "The rest of the states lies in shells that aren't named, such as most elements' outer s, or in no orbital, as between the atoms.", "These states are calculated without spin–orbit coupling, which would split In 5p.", "The remaining notes are on the crystal's structure and ground state.", "The gap in r²SCAN is typically 20 to 30% too narrow, by our tests."], "structure": {"cell": {"a": 8.446, "c": 7.427}, "sites": [["In", "9b", 0.135, 0.865, 0], ["P", "3a", 0, 0, 0.6033], ["O", "3a", 0, 0, 0.8164], ["O", "9b", 0.2089, 0.7911, 0.772], ["O", "9b", 0.2329, 0.7671, 0.2102]], "relaxed_in": "r²SCAN", "starting_structure": "a calculated one from the Alexandria database"}, "values": {"filled_shells": {"In 5s": {"electrons_per_atom": 0.5, "centre_eV": -4.61, "lower_mark_eV": -7.1, "upper_mark_eV": -2.4}, "In 5p": {"electrons_per_atom": 0.7, "centre_eV": -3.11, "lower_mark_eV": -7.5, "upper_mark_eV": -1.3}, "P 3p": {"electrons_per_atom": 1.1, "centre_eV": -4.68, "lower_mark_eV": -5.7, "upper_mark_eV": -2.4}, "O 2p": {"electrons_per_atom": 5.0, "centre_eV": -2.05, "lower_mark_eV": -5.4, "upper_mark_eV": -0.3}}, "shares_within_0.3_eV_of_the_valence_band_top_percent": {"O 2p": 97, "In 5p": 1, "the rest": 2}, "shares_within_0.3_eV_of_the_conduction_band_bottom_percent": {"In 5s": 63, "O 2p": 5, "In 5p": 3, "the rest": 28}, "shares_of_the_highest_filled_state_percent": {"O 2p": 99, "the rest": 1}, "shares_of_the_lowest_empty_state_percent": {"In 5s": 68, "O 2p": 2, "the rest": 29}}, "ground_state": {"method": "r²SCAN", "program": "our DFT code", "energy_above_hull_meV_per_atom": 70, "magnetic_order": "none"}, "run_times": {"this_property": ["Our DFT code, r²SCAN single point with density of states (11 atoms, 5×5×5 k-mesh, 11×11×11 k-mesh for the density of states): 17 s on 16 vCPUs (AMD EPYC)."]}}